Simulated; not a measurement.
{"formula": "Pr4Mg5Ge6", "space_group": "Cmc2_1", "property": "electric field gradients and quadrupole couplings", "method": {"name": "r²SCAN", "program": "our DFT code", "known_error": "In our tests on 74 crystals, 83 quadrupole couplings of various elements lay typically 10% from the measured ones, and within 25% four times in five, though small ones can be far off."}, "notes": ["The gradients are for atoms at rest. Vzz is the tensor's principal value of largest size. A coupling is the size of eQVzz/h, for the isotope's tabulated quadrupole moment Q (Stone, IAEA, INDC(NDS)-0833, 2021). A site's number counts its element's sites in the structure's order.", "In our tests on five metals of lanthanides with 4f in the core, each relaxed in both codes, our DFT code's and VASP's gradients at atoms other than the lanthanide and Pt differed by up to a quarter, and small ones and their asymmetries by more.", "Any hyperfine field from the 4f moments of Pr is left out.", "The remaining notes are on the crystal's structure and ground state.", "Pr is calculated as trivalent, with its 4f electrons held in the core, so their moment and levels are left out. Its PAW file is pslibrary's, regenerated with an added f projector that was set by agreement with VASP."], "caution": "Some of these results are doubtful; see the notes after them.", "structure": {"cell": {"a": 4.468, "b": 20, "c": 16.076}, "sites": [["Pr", "4a", 0, 0.011, 0], ["Pr", "4a", 0, 0.0322, 0.2619], ["Pr", "4a", 0, 0.1661, 0.8007], ["Pr", "4a", 0, 0.1762, 0.4403], ["Mg", "4a", 0, 0.154, 0.1208], ["Mg", "4a", 0, 0.3014, 0.1181], ["Mg", "4a", 0, 0.3408, 0.7627], ["Mg", "4a", 0, 0.3508, 0.4786], ["Mg", "4a", 0, 0.4408, 0.1674], ["Ge", "4a", 0, 0.1147, 0.6177], ["Ge", "4a", 0, 0.2244, 0.9783], ["Ge", "4a", 0, 0.2301, 0.2619], ["Ge", "4a", 0, 0.429, 0.6241], ["Ge", "4a", 0, 0.4335, 0.8968], ["Ge", "4a", 0, 0.4445, 0.3489]], "relaxed_in": "r²SCAN", "starting_structure": "a calculated one from the Materials Project"}, "values": {"sites": {"Pr1": {"Vzz_1e21_V_per_m2": null}, "Pr2": {"Vzz_1e21_V_per_m2": null}, "Pr3": {"Vzz_1e21_V_per_m2": null}, "Pr4": {"Vzz_1e21_V_per_m2": null}, "Mg1": {"Vzz_1e21_V_per_m2": 0.88, "asymmetry": 0.48, "Vzz_axis": "along a", "isotope": "25Mg", "quadrupole_coupling_size_MHz": 4.24, "highest_NQR_line_MHz": 1.22}, "Mg2": {"Vzz_1e21_V_per_m2": 0.67, "asymmetry": 0.86, "Vzz_axis": "along a", "isotope": "25Mg", "quadrupole_coupling_size_MHz": 3.2, "highest_NQR_line_MHz": 0.866}, "Mg3": {"Vzz_1e21_V_per_m2": 1.32, "asymmetry": 0.5, "Vzz_axis": "at 87° to its shortest bond (to Ge)", "isotope": "25Mg", "quadrupole_coupling_size_MHz": 6.36, "highest_NQR_line_MHz": 1.83}, "Mg4": {"Vzz_1e21_V_per_m2": 0.93, "asymmetry": 0.38, "Vzz_axis": "at 86° to its shortest bond (to Ge)", "isotope": "25Mg", "quadrupole_coupling_size_MHz": 4.5, "highest_NQR_line_MHz": 1.31}, "Mg5": {"Vzz_1e21_V_per_m2": 1.32, "asymmetry": 0.5, "Vzz_axis": "along c (towards a neighbouring Ge)", "isotope": "25Mg", "quadrupole_coupling_size_MHz": 6.36, "highest_NQR_line_MHz": 1.82}, "Ge1": {"Vzz_1e21_V_per_m2": -4.18, "asymmetry": 0.79, "isotope": "73Ge", "quadrupole_coupling_size_MHz": 19.8, "highest_NQR_line_MHz": 3.13}, "Ge2": {"Vzz_1e21_V_per_m2": 4.02, "asymmetry": 0.67, "isotope": "73Ge", "quadrupole_coupling_size_MHz": 19.0, "highest_NQR_line_MHz": 3.05}, "Ge3": {"Vzz_1e21_V_per_m2": 5.86, "asymmetry": 0.14, "isotope": "73Ge", "quadrupole_coupling_size_MHz": 27.8, "highest_NQR_line_MHz": 4.62}, "Ge4": {"Vzz_1e21_V_per_m2": 1.02, "asymmetry": 0.57, "isotope": "73Ge", "quadrupole_coupling_size_MHz": 4.85, "highest_NQR_line_MHz": 0.787}, "Ge5": {"Vzz_1e21_V_per_m2": 9.91, "asymmetry": 0.2, "isotope": "73Ge", "quadrupole_coupling_size_MHz": 47.0, "highest_NQR_line_MHz": 7.8}, "Ge6": {"Vzz_1e21_V_per_m2": 7.69, "asymmetry": 0.46, "isotope": "73Ge", "quadrupole_coupling_size_MHz": 36.4, "highest_NQR_line_MHz": 5.97}}}, "ground_state": {"method": "r²SCAN", "program": "our DFT code", "energy_above_hull_meV_per_atom": 0, "magnetic_order_without_4f_moments": "none"}, "notes_on_the_results": {"notes": ["In 10²¹ V/m², Vzz comes out as +4.86 (asymmetry 0.63) at Pr1, +8.06 (asymmetry 0.06) at Pr2, −5.37 (asymmetry 0.89) at Pr3 and +4.18 (asymmetry 0.89) at Pr4. That isn't given as a value, since the 4f electrons are frozen as a round shell, which leaves out their own gradient.", "At Ge1, Ge2, Ge3, Ge4, Ge5 and Ge6, a coarser mesh of k-points may change the gradient by up to a quarter, or by 0.04 × 10²¹ V/m² where it is small.", "Where the asymmetry is near 1, Vzz's sign and axis say little.", "The remaining notes are on the crystal's structure and ground state.", "The ground state's bands, in r²SCAN, touch or overlap only slightly, and that functional can close a real gap."]}, "run_times": {"this_property": ["Our DFT code, r²SCAN single point with electric field gradients, 2 runs (30 atoms): 44 s (80 k-points) and 76 s (160 k-points) on 16 vCPUs (AMD EPYC)."]}}